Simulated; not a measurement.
{"formula": "Cd4Te3S", "space_group": "Pmm2", "property": "point defect", "of": {"defect": "Tm on Cd's site", "site": ["Cd", "1b", 0, 0.5, 0.0561]}, "method": {"name": "r²SCAN+rVV10 supercell at one k-point, searched from several starting structures in PBEsol, corrected for its size, and set against HSE06's band edges, with the 4f electrons of Tm held in the core, as many as Tm³⁺ has", "program": "VASP 6.6.1, with our DFT code for the band edges and the permittivity, and pydefect 0.10.1 for the correction", "known_error": "This sort of defect wasn't checked systematically, but donors' levels deeper than 0.1 eV were 0.4 eV from measured ones on average, and anion vacancies' 0.6 eV; any level at which the 4f shell of Tm gains or loses an electron is missing, and so is any charge that needs one; formation energies were 0.5 eV off for Schottky and Frenkel pairs, nearly all in halides, and a like calculation of neutral oxygen vacancies was 0.8 eV off."}, "notes": ["Charges from +1 to −1 were calculated, in a supercell of 48 atoms whose images lie 11.0 Å apart. There, at one mean-value k-point, away from Γ, VASP relaxed 13 defect structures with PBEsol, and then, with r²SCAN+rVV10, the best at each charge that the defect held. A relaxation stops, often at its first step in the second functional, once it is predicted to gain under 4 meV more in the first or 8 meV in the second, and that gain is counted. One that runs out of steps may have up to 50 meV left. The size correction (after Kumagai and Oba) uses a static permittivity of 10.3 to 10.6 by axis. Of three sites it is on the one that is lowest at a charge of +1, by 0.36 and 0.74 eV in PBEsol. Its other charges were started only there, and on another site its levels may differ.", "Only the nearest neighbours are listed, so longer bonds may be left out.", "The remaining notes are on the crystal's structure and ground state.", "Without spin–orbit coupling, a narrow gap in r²SCAN+rVV10 of a compound of Sb, Te, Hg or Tl can be too wide as well as too narrow.", "With spin–orbit coupling a gap in r²SCAN+rVV10 is usually too narrow, so it needn't be nearer the real one than the gap without."], "caution": "Some of these results are doubtful; see the notes after them.", "values": {"host_band_gap_eV": 1.35, "stable_charges": [1, 0], "transition_levels": [{"charges": "+1/0", "above_valence_band_eV": 1.33, "below_conduction_band_eV": 0.02, "kind": "shallow donor"}], "formation_energy_with_fermi_level_at_valence_band_top_eV": {"+1": 0.61, "0": 1.94}, "formation_energy_with_fermi_level_in_mid_gap_eV": 1.28, "growth_for_these_energies": {"favours_the_defect": "most", "chemical_potentials_from_elements_at_0_K_eV": {"Tm": -3.75, "Cd": 0.0}, "in_equilibrium_with": ["the phases into which the crystal would decompose, in its place", "elemental Cd", "solid CdS from the Materials Project", "solid Tm₂CdS₄ from the Materials Project"]}}, "structure": {"cell": {"a": 4.493, "b": 9.017, "c": 6.305}, "sites": [["Cd", "1a", 0, 0, 0], ["Cd", "1b", 0, 0.5, 0.0561], ["Cd", "2h", 0.5, 0.2697, 0.4989], ["Te", "1c", 0.5, 0, 0.2673], ["Te", "2g", 0, 0.2628, 0.7653], ["S", "1d", 0.5, 0.5, 0.2623]], "relaxed_in": "r²SCAN+rVV10", "starting_structure": "a calculated one, made by putting other elements into a structure from the Materials Project or the Crystallography Open Database and relaxing it with the learned potential PET-OMat"}, "ground_state": {"method": "r²SCAN+rVV10", "program": "our DFT code", "energy_above_hull_meV_per_atom": 21, "magnetic_order": "none"}, "notes_on_the_results": {"notes": ["Aligned by the mean electrostatic potential, HSE06's valence-band top lies 0.23 eV below r²SCAN+rVV10's, and its conduction-band bottom 0.21 eV above r²SCAN+rVV10's, whose gap is 0.91 eV with the supercell's settings. These values leave out spin–orbit coupling, which narrows the ground state's gap by 0.18 eV. Unless it is said below, a deep level stays put while those edges move, so its depth changes by that edge's shift.", "The level (+1/0) is shallow: no deeper state of its electron was found by a search that began in PBEsol, and a hydrogen-like model with a calculated band mass of 0.12 free-electron masses binds it by roughly 0.015 eV.", "At a charge of +1, it has 2 S at 2.59 Å and 2 Te at 2.91 Å, where Cd had 2 S at 2.60 Å and 2 Te at 2.82 Å.", "The competing phases have Tm only as trivalent, so a real phase with another valence could raise the defect's least cost. These energies put the crystal 21 meV per atom above its competing phases of other formulas, which is within the functional's error, so it is taken as level with them, which narrows the chemical potentials' range or fixes them.", "The 4f electrons of Tm are held in the core, so any band edge, level or trapping that they would bring is left out. At a charge of −1 the extra electrons spread widely from each of the search's usual starting structures that settled in PBEsol, whose conduction band lies too low. So four distorted starting structures were relaxed again at a k-point where that band lies 0.47 eV higher. The lowest structure that kept those electrons localised was relaxed in r²SCAN+rVV10 at the usual k-point, and kept them there too.", "With the Fermi level at the valence-band top, the formation energy is 4.29 eV at a charge of −1. By these runs that charge is never stable, and in a larger cell the defect may not keep it.", "The remaining notes are on the crystal's structure and ground state.", "Another structure of this formula, one from Alexandria in space group Pmn2_1, lies 7 meV per atom below the crystal."]}, "run_times": {"this_property": ["Our DFT code, r²SCAN single point, 2 runs (8 atoms): 12 s (140 k-points) and 21 s (36 k-points) on 4 vCPUs (AMD EPYC).", "Our DFT code, r²SCAN single point with band energies, 4 runs (8 atoms): from 11 s (96 k-points, bands at 4 k-points) to 65 s (96 k-points, bands at 108 k-points) on 4 vCPUs, summing to 2.3 min.", "Our DFT code, HSE06 single point (8 atoms, 72 k-points): 81 s on 16 vCPUs (AMD EPYC).", "Our DFT code, r²SCAN DFPT Γ-point phonons, permittivity and Born charges with their ground state (8 atoms, 96 k-points, 350-point k-mesh for the density and further k-points of its own for the field's response): 9.9 min on 4 vCPUs (Intel Xeon Platinum 8488C).", "pydefect, finite-size charge corrections, 13 runs: 2 to 3 s each on 4 vCPUs (AMD EPYC), summing to 32 s.", "Its runs, timed or not, include those on the perfect crystal, and any on an element, but not those behind its hull of competing phases."]}}